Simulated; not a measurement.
{"subject": "A step of wet etching: the Si–Ge bond of SiH(GeH₃)₂–GeH₃, attacked in water by F⁻ with NH₄⁺, with 3 further water molecules", "context": "The cluster is a free molecule that stands for one site of SiGe, with no lattice to hold it. The etchant is met in ammonium fluoride. Clusters and etchants are crossed systematically, so this needn't be a workable etch, and one step's rate isn't a film's etch rate.", "cluster_smiles": "[GeH3][SiH:1]([GeH3])[GeH3:2]", "etchant_smiles": "[F-:3].[NH4+]", "numbered_atoms": "1 is the centre, 2 leaves it, and 3 or an atom like it attacks. Protons on N, O, S and halogens are free to move, so the names are of the starting forms.", "total_charge": 0, "method": {"search": "A learned potential (OrbMol-v2), with a correction for the solvent that we fitted to DFT, searched at random for the complexes, intermediates and saddles, with protons passing directly or by way of the other molecules. It kept only paths on which the named etchant breaks the named bond, though a water may bind the centre too, and which leave the cluster's other bonds whole. So an attack by another of the molecules, on another bond or on a capping group may be faster. Most of that search ran on a quicker network that we taught to copy the potential, which then refined the lowest. All structures are closed shells, so no path by way of radicals, or of the solid's own electrons and holes, was searched.", "structures_and_vibrations": "B3LYP-D4 in PySCF, in a C-PCM continuum of water with SMD's radii (but at least 2 Å for metals), then converged the lowest candidates, followed each saddle downhill to both its ends by relaxations in short steps, and gave the vibrations, by differences of its forces. Its basis is def2-SVP on H to F, and def2-TZVP on heavier atoms without the main groups' f functions, with diffuse functions on N, chalcogens and halogens. Every structure, vibration and energy here is from DFT or beyond. ", "energies": "Final energies are single points by PySCF, in the def2-TZVPD basis with density fitting, in SMD's continuum of water at 25 °C, with SMD18's radii for Br and I and at least 2 Å for each metal. Elements past Kr have def2's scalar-relativistic core potentials, and there is no other relativity, no spin–orbit coupling and no counterpoise correction. The second continuum is C-PCM, with 1.2 times the van der Waals radii (1.32 Å for H, and at least 2.4 Å for metals) and no surface tensions. The values in a vacuum are on the same structures. There most ions with two or more negative charges don't bind their last electrons, which only the basis holds in. CCSD(T) is a composite estimate of its basis limit in a vacuum, with ωB97M-V's solvation energy added: Hartree–Fock in quadruple zeta, MP2's correlation extrapolated from triple and quadruple zeta (both by PySCF), and Psi4's DLPNO-CCSD(T) less its local MP2 in triple zeta, with its normal cut-offs, but for a tight one on pairs and looser ones on triples. The bases are jun-cc-pV(n+d)Z for H, B to F and Al to Cl, cc-pwCVnZ for the d block, and aug-cc-pwCVnZ less its highest diffuse shell for the heavier p block, with core potentials from Cu on. The d block's outer cores and the heavier p block's d shells are correlated, and other cores are frozen. On 14 small reactions of ours, the local approximation was 0.014 eV (0.6% of their mean size) from canonical CCSD(T) on average, and at most 0.04 eV (3%), and bound every complex a little too weakly.", "charges_and_bond_orders": "Charges, Wiberg's bond orders (both in intrinsic atomic orbitals) and frontier levels are ωB97M-V's in SMD. Atoms are numbered by their lines in that point's own structure, and angles are in degrees.", "free_energies": "A free energy adds to each method's energy the zero-point and thermal terms of a rigid rotor and harmonic oscillator, with Grimme's free-rotor entropy for soft modes, at 1 mol/L. Each state is the lowest arrangement that was found for it, with no symmetry number or entropy of conformers, so values are for one bond. Changes of conformer and of hydrogen bonds, the moves of protons away from an intermediate's centre or within the reactants' and products' complexes, and a metal's uptake of water are all taken to be fast.", "barriers_and_rates": "The barrier is the largest rise in free energy along the path, from the separate reactants, their complex, or any intermediate that is reached before that rise's top. B3LYP-D4, with estimated thermal terms, judges which minima off the path are so reached. But where such a minimum seemed deep enough to raise the barrier, and its way in lay within about 30 kJ/mol of that top, ωB97M-V at 25 °C settles it for all methods. Every method's barrier is along the path that is lowest by ωB97M-V, which needn't be its own lowest. Rates are Eyring's, with no tunnelling or recrossing. The continuum is that of pure water at 25 °C at every temperature, which is a rough stand-in for a hot or concentrated bath, and its own entropy is counted in the energy. Bringing molecules together costs a gas's entropy here, so a barrier from the separate reactants probably grows too fast with temperature, by roughly 15 kJ/mol in 100 K, and these rates give no reliable activation energy."}, "known_errors": "These calculations missed their check against measurements, in every method. On 31 measured rates of molecules in water, ωB97M-V's barriers are 13 kJ/mol (17%) off on average, which is over a hundredfold in rate. It orders 49 of 53 clearly different pairs of molecules' rates rightly, but its differences are about as far off as the measured ones are large. Against 19 etch rates of Si, Ge and their compounds, each taken as one site's barrier, it's 27 kJ/mol (30%) off, and orders only 16 of 21 clear pairs rightly, so it doesn't predict selectivities. Its 22 activation energies are 30 kJ/mol (51%) too low on average. No molecule tested an oxidation, fluoride's attack on Si, or any bond of Si or Ge but Si–O, and nothing tested HfO₂, ZrO₂, a low-k film or any III–V compound but AlN. For bonds of Ge, ωB97M-V rightly makes SiGe slower than Si in TMAH, but with a barrier 40 kJ/mol (46%) too high. That of Ge in H₂O₂ is 57 (83%) too high, which wrongly makes it slower than Si there, though it really etches far faster. In our own tests, three new searches in place of the one, with an earlier and less thorough way of following them up, moved 102 barriers by 4 kJ/mol (6%) on average, 13 of them by over 10, and by at most 26. Converging and vibrating the structures again in a triple-zeta basis on every atom moved 21 smaller cases' barriers by 1.2 kJ/mol (1.4%) on average, and by at most 4. The forces leave out the grid's response. Adding it, on a finer grid, moved 34 structures' free energies by 0.3 kJ/mol on average (0.4% of a typical barrier), and by at most 3.", "separate_reactants": {"about": "The zero of every level is the cluster alone at 1 mol/L, and the etchant together with its waters at 1 mol/L, each in the continuum. That leaves out the coming together of F⁻ and NH₄⁺ from a dilute bath, whose free energy is −6 kJ/mol by ωB97M-V at 1 mol/L, from three waters round each. The etchant's waters are arranged as in a further search, for forms with fewer hydrogen bonds, whose softer vibrations lower the free energy. ", "cluster": {"centre": "Si2", "centre's_charge": 0.14, "centre's_neighbours": [{"atoms": "Si2–Ge4", "group": "GeH₃, which leaves", "length_ang": 2.39, "bond_order": 0.99, "charge": 0.24}, {"atoms": "Si2–Ge1", "group": "GeH₃", "length_ang": 2.39, "bond_order": 0.99, "charge": 0.24, "angle_from_the_leaving_atom": 110}, {"atoms": "Si2–Ge3", "group": "GeH₃", "length_ang": 2.391, "bond_order": 0.99, "charge": 0.24, "angle_from_the_leaving_atom": 110}, {"atoms": "Si2–H8", "group": "H", "length_ang": 1.49, "bond_order": 0.96, "charge": -0.1, "angle_from_the_leaving_atom": 109}], "highest_filled_eV": -9.488, "lowest_empty_eV": 1.269}, "etchant_with_its_waters": {"molecules": "F⁻ + NH₄⁺ + 3 H₂O", "highest_filled_eV": -11.274, "imaginary_modes_counted_as_real_per_cm": ["50i", "33i", "23i", "15i"]}}, "mechanism": "associative: the centre takes a new group, and the bond breaks afterwards", "lowest_path_found": [{"point": "the reactants' complex", "molecules": "Ge₃SiH₁₀ + F⁻ + NH₄⁺ + 3 H₂O", "free_energy_at_25_C_kJ_per_mol": {"ωB97M-V": 42.3, "PBE0-D3(BJ)": 37.4, "r²SCAN-D4": 41.2, "LC-ωPBE-D3(BJ)": 42.0, "ωB97M-V in C-PCM": 50.3}, "energy_without_thermal_terms_by_ωB97M-V_kJ_per_mol": -30.9, "centre": "Si2", "centre's_charge": 0.13, "centre's_neighbours": [{"atoms": "Si2–Ge4", "group": "GeH₃, which leaves", "length_ang": 2.39, "bond_order": 0.99, "charge": 0.25}, {"atoms": "Si2–Ge1", "group": "GeH₃", "length_ang": 2.389, "bond_order": 0.99, "charge": 0.25, "angle_from_the_leaving_atom": 110}, {"atoms": "Si2–Ge3", "group": "GeH₃", "length_ang": 2.389, "bond_order": 0.99, "charge": 0.24, "angle_from_the_leaving_atom": 110}, {"atoms": "Si2–H13", "group": "H", "length_ang": 1.484, "bond_order": 0.96, "charge": -0.11, "angle_from_the_leaving_atom": 109}]}, {"point": "held point 1", "what": "No clearly lower saddle was found for this part, in which Si2–F5 forms. So B3LYP-D4 held that bond at a series of lengths, and relaxed each structure from its neighbour, starting from an arrangement that the learned potential had searched for. All of that scan lies under a minimum with the bond whole, in another arrangement, so this is that minimum, with the bond held. Any barrier between the two arrangements isn't counted.", "scan's_lengths_ang": [1.87, 1.88, 2.03, 2.19, 2.36, 2.52], "scan's_B3LYP-D4_energies_above_a_minimum_with_the_bond_whole_kJ_per_mol": [-2.5, -2.7, -3.9, -5.0, -7.3, -10.3], "free_energy_at_25_C_kJ_per_mol": {"ωB97M-V": 66.7, "PBE0-D3(BJ)": 69.8, "r²SCAN-D4": 68.1, "LC-ωPBE-D3(BJ)": 80.5, "ωB97M-V in C-PCM": 58.3}, "energy_without_thermal_terms_by_ωB97M-V_kJ_per_mol": -7.7, "note": "By ωB97M-V, with the thermal terms, it lies under a neighbouring minimum, and so is no barrier from that side.", "centre": "Si2", "centre's_charge": 0.5, "centre's_neighbours": [{"atoms": "Si2–Ge4", "group": "GeH₃, which leaves", "length_ang": 2.395, "bond_order": 0.95, "charge": 0.18}, {"atoms": "Si2–Ge1", "group": "GeH₃", "length_ang": 2.559, "bond_order": 0.74, "charge": -0.01, "angle_from_the_leaving_atom": 91}, {"atoms": "Si2–Ge3", "group": "GeH₃", "length_ang": 2.395, "bond_order": 0.95, "charge": 0.18, "angle_from_the_leaving_atom": 119}, {"atoms": "Si2–F5", "group": "F", "length_ang": 1.859, "bond_order": 0.3, "charge": -0.67, "hydrogen_bonds_accepted": 1, "angle_from_the_leaving_atom": 91}, {"atoms": "Si2–H13", "group": "H", "length_ang": 1.49, "bond_order": 0.9, "charge": -0.15, "angle_from_the_leaving_atom": 120}]}, {"point": "intermediate 1", "what": "an adduct", "molecules": "Ge₃SiH₁₀F⁻ + NH₄⁺ + 3 H₂O", "free_energy_at_25_C_kJ_per_mol": {"ωB97M-V": 67.9, "PBE0-D3(BJ)": 71.0, "r²SCAN-D4": 69.2, "LC-ωPBE-D3(BJ)": 81.7, "ωB97M-V in C-PCM": 59.5}, "energy_without_thermal_terms_by_ωB97M-V_kJ_per_mol": -7.7, "centre": "Si2", "centre's_charge": 0.5, "centre's_neighbours": [{"atoms": "Si2–Ge4", "group": "GeH₃, which leaves", "length_ang": 2.395, "bond_order": 0.95, "charge": 0.18}, {"atoms": "Si2–Ge1", "group": "GeH₃", "length_ang": 2.559, "bond_order": 0.74, "charge": -0.01, "angle_from_the_leaving_atom": 91}, {"atoms": "Si2–Ge3", "group": "GeH₃", "length_ang": 2.395, "bond_order": 0.95, "charge": 0.18, "angle_from_the_leaving_atom": 119}, {"atoms": "Si2–F5", "group": "F", "length_ang": 1.859, "bond_order": 0.3, "charge": -0.67, "hydrogen_bonds_accepted": 1, "angle_from_the_leaving_atom": 91}, {"atoms": "Si2–H13", "group": "H", "length_ang": 1.49, "bond_order": 0.9, "charge": -0.15, "angle_from_the_leaving_atom": 120}]}, {"point": "held point 2", "what": "No lower saddle was found for this part, in which Si2–Ge4 breaks. In its place this is the structure relaxed with Si2–Ge4 held apart, from which DFT falls to the bonded side when it's let go.", "force_left_on_that_bond_eV_per_ang": 0.13, "free_energy_at_25_C_kJ_per_mol": {"ωB97M-V": 96.1, "PBE0-D3(BJ)": 108.5, "r²SCAN-D4": 104.9, "LC-ωPBE-D3(BJ)": 122.1, "ωB97M-V in C-PCM": 95.0}, "energy_without_thermal_terms_by_ωB97M-V_kJ_per_mol": 29.1, "centre": "Si2", "centre's_charge": 0.76, "centre's_neighbours": [{"atoms": "Si2–Ge4", "group": "GeH₃, which leaves", "length_ang": 3.906, "bond_order": 0.06, "charge": -0.4}, {"atoms": "Si2–Ge1", "group": "GeH₃", "length_ang": 2.397, "bond_order": 0.97, "charge": 0.2, "angle_from_the_leaving_atom": 71}, {"atoms": "Si2–Ge3", "group": "GeH₃", "length_ang": 2.397, "bond_order": 0.97, "charge": 0.21, "angle_from_the_leaving_atom": 91}, {"atoms": "Si2–F5", "group": "F", "length_ang": 1.669, "bond_order": 0.56, "charge": -0.59, "hydrogen_bonds_accepted": 1, "angle_from_the_leaving_atom": 165}, {"atoms": "Si2–H13", "group": "H", "length_ang": 1.484, "bond_order": 0.93, "charge": -0.14, "angle_from_the_leaving_atom": 66}]}, {"point": "intermediate 2", "what": "an intermediate with the bond broken and a new group on the centre", "molecules": "Ge₂SiH₇F + GeH₃⁻ + NH₄⁺ + 3 H₂O", "free_energy_at_25_C_kJ_per_mol": {"ωB97M-V": 90.5, "PBE0-D3(BJ)": 98.6, "r²SCAN-D4": 98.1, "LC-ωPBE-D3(BJ)": 118.5, "ωB97M-V in C-PCM": 85.8}, "energy_without_thermal_terms_by_ωB97M-V_kJ_per_mol": 20.6, "centre": "Si2", "centre's_charge": 0.71, "centre's_neighbours": [{"atoms": "Si2–Ge4", "group": "GeH₃, which leaves", "length_ang": 3.556, "bond_order": 0.08, "charge": -0.32}, {"atoms": "Si2–Ge1", "group": "GeH₃", "length_ang": 2.391, "bond_order": 0.97, "charge": 0.2, "angle_from_the_leaving_atom": 80}, {"atoms": "Si2–Ge3", "group": "GeH₃", "length_ang": 2.391, "bond_order": 0.97, "charge": 0.23, "angle_from_the_leaving_atom": 90}, {"atoms": "Si2–F5", "group": "F", "length_ang": 1.698, "bond_order": 0.51, "charge": -0.6, "hydrogen_bonds_accepted": 1, "angle_from_the_leaving_atom": 163}, {"atoms": "Si2–H13", "group": "H", "length_ang": 1.478, "bond_order": 0.92, "charge": -0.15, "angle_from_the_leaving_atom": 65}]}, {"point": "saddle 1", "what": "Between the two ends of its descents, Si2–O7 forms and H24 moves from O7 to Ge4.", "unstable_mode_per_cm": "1121i", "that_mode_mostly_changes": ["O7–H24", "Ge4–H24"], "free_energy_at_25_C_kJ_per_mol": {"ωB97M-V": 105.1, "PBE0-D3(BJ)": 113.4, "r²SCAN-D4": 101.3, "LC-ωPBE-D3(BJ)": 122.9, "ωB97M-V in C-PCM": 92.9}, "energy_without_thermal_terms_by_ωB97M-V_kJ_per_mol": 47.2, "centre": "Si2", "centre's_charge": 0.77, "centre's_neighbours": [{"atoms": "Si2–Ge4", "group": "GeH₃, which leaves", "length_ang": 4.323, "bond_order": 0, "charge": -0.15}, {"atoms": "Si2–Ge1", "group": "GeH₃", "length_ang": 2.394, "bond_order": 0.96, "charge": 0.18, "angle_from_the_leaving_atom": 128}, {"atoms": "Si2–Ge3", "group": "GeH₃", "length_ang": 2.392, "bond_order": 0.96, "charge": 0.2, "angle_from_the_leaving_atom": 73}, {"atoms": "Si2–F5", "group": "F", "length_ang": 1.771, "bond_order": 0.42, "charge": -0.64, "hydrogen_bonds_accepted": 1, "angle_from_the_leaving_atom": 137}, {"atoms": "Si2–O7", "group": "OH₂", "length_ang": 2.027, "bond_order": 0.35, "charge": -0.76, "hydrogen_bonds_accepted": 1, "angle_from_the_leaving_atom": 41}, {"atoms": "Si2–H13", "group": "H", "length_ang": 1.479, "bond_order": 0.91, "charge": -0.16, "angle_from_the_leaving_atom": 62}], "other_changing_bonds": [{"atoms": "Ge4–H24", "length_ang": 1.88, "bond_order": 0.52}, {"atoms": "O7–H24", "length_ang": 1.22, "bond_order": 0.41}]}, {"point": "the products' complex", "molecules": "Ge₂SiH₈OF⁻ + GeH₄ + NH₄⁺ + 2 H₂O", "free_energy_at_25_C_kJ_per_mol": {"ωB97M-V": 7.2, "PBE0-D3(BJ)": 27.9, "r²SCAN-D4": 16.4, "LC-ωPBE-D3(BJ)": 20.8, "ωB97M-V in C-PCM": 1.4}, "energy_without_thermal_terms_by_ωB97M-V_kJ_per_mol": -59.0, "centre": "Si2", "centre's_charge": 0.87, "centre's_neighbours": [{"atoms": "Si2–Ge4", "group": "GeH₄, which leaves", "length_ang": 5.565, "bond_order": 0, "charge": 0.39}, {"atoms": "Si2–Ge1", "group": "GeH₃", "length_ang": 2.405, "bond_order": 0.93, "charge": 0.15}, {"atoms": "Si2–Ge3", "group": "GeH₃", "length_ang": 2.402, "bond_order": 0.93, "charge": 0.16}, {"atoms": "Si2–F5", "group": "F", "length_ang": 1.799, "bond_order": 0.4, "charge": -0.69, "hydrogen_bonds_accepted": 0}, {"atoms": "Si2–O8", "group": "OH", "length_ang": 1.853, "bond_order": 0.47, "charge": -0.86, "hydrogen_bonds_accepted": 2}, {"atoms": "Si2–H13", "group": "H", "length_ang": 1.491, "bond_order": 0.89, "charge": -0.19}], "imaginary_modes_counted_as_real_per_cm": ["12i"]}], "barrier": {"at_25_C_kJ_per_mol": {"ωB97M-V": 105.1, "PBE0-D3(BJ)": 113.4, "r²SCAN-D4": 104.9, "LC-ωPBE-D3(BJ)": 122.9, "ωB97M-V in C-PCM": 95.0}, "range_over_the_methods_kJ_per_mol": 27.9, "that_range_as_percent_of_ωB97M-V's_barrier": 27, "by_ωB97M-V_it_runs": "from the separate reactants to saddle 1", "its_parts_by_ωB97M-V_kJ_per_mol": {"energy_in_a_vacuum": -4.0, "the_continuum": 51.2, "zero_point_energy": -4.0, "thermal_enthalpy": -3.3, "minus_T_times_entropy": 65.2}, "the_same_rise_by_the_structures'_B3LYP-D4_kJ_per_mol": 123.3}, "rates": [{"celsius": 25, "barrier_by_ωB97M-V_kJ_per_mol": 105.1, "log10_of_the_rate_per_second_with_1_mol_per_L_of_etchant_with_its_parts_together": {"ωB97M-V": -5.6, "PBE0-D3(BJ)": -7.1, "r²SCAN-D4": -5.6, "LC-ωPBE-D3(BJ)": -8.7, "ωB97M-V in C-PCM": -3.8}}, {"celsius": 80, "barrier_by_ωB97M-V_kJ_per_mol": 116.5, "log10_of_the_rate_per_second_with_1_mol_per_L_of_etchant_with_its_parts_together": {"ωB97M-V": -4.4, "PBE0-D3(BJ)": -5.6, "r²SCAN-D4": -4.3, "LC-ωPBE-D3(BJ)": -7.0, "ωB97M-V in C-PCM": -2.8}}], "net_reaction": {"about": "That bond's reaction with the neutral reagent, between separate molecules in the continuum with no explicit water, each at 1 mol/L but for water, which is pure. Against eight measured equilibria, ωB97M-V's net reactions are 28 kJ/mol (109%) too favourable for the four in which HF replaces a borate's OH, and 6 (47%) off on average for the rest. Against the NBS tables (Wagman et al., J. Phys. Chem. Ref. Data 11, Suppl. 2, 1982), ωB97M-V in SMD hydrates a lone HF 14 kJ/mol (43%) too weakly, and a water 4 kJ/mol (16%) too strongly, which by itself makes the side with HF too high.", "smiles": "F + [GeH3][SiH]([GeH3])[GeH3] >> F[SiH]([GeH3])[GeH3] + [GeH4]", "free_energy_at_25_C_kJ_per_mol": {"ωB97M-V": -82.4, "PBE0-D3(BJ)": -62.7, "r²SCAN-D4": -78.5, "LC-ωPBE-D3(BJ)": -71.2, "CCSD(T)": -75.9, "ωB97M-V in C-PCM": -81.9}, "energy_without_thermal_terms_by_ωB97M-V_kJ_per_mol": -71.8}, "other_saddles_or_held_points": {"about": "These are the structures' own B3LYP-D4 energies, with no thermal terms, above the reactants' complex. None is on the paths above.", "list": [{"between": ["the reactants' complex", "intermediate 2"], "is_a_saddle": true, "energy_kJ_per_mol": 88.7, "changing_bonds_ang": ["Si–Ge 3.06"]}, {"between": ["the products' complex", "an intermediate with the bond broken and a new group on the centre"], "is_a_saddle": true, "energy_kJ_per_mol": 95.9, "changing_bonds_ang": ["Si–F 1.85", "Ge–H 1.86", "O–H 1.24"]}, {"between": ["intermediate 1", "an intermediate with the bond broken and a new group on the centre"], "is_a_saddle": true, "energy_kJ_per_mol": 97.0, "changing_bonds_ang": ["Si–Ge 4.40", "Si–O 3.49"]}, {"between": ["intermediate 2", "an intermediate with the bond broken and a new group on the centre"], "is_a_saddle": false, "energy_kJ_per_mol": 113.7, "changing_bonds_ang": ["Si–O 2.48"]}, {"between": ["an intermediate with the bond broken and a new group on the centre", "a side reaction's product"], "is_a_saddle": true, "energy_kJ_per_mol": 142.4, "changing_bonds_ang": ["Ge–Si 2.45", "Si–Ge 2.81", "Si–O 2.16"]}]}, "starts_in_the_search": 9220, "series": ["Si–GeH₃, with H or GeH₃ on the centre, in which what changes is the number of GeH₃ groups on the centre", "SiH–GeH₃, with SiH₃ or GeH₃ on the centre, in which what changes is the number of GeH₃ groups on the centre", "MH with three M′H₃ groups, one of which leaves, in which what changes is the elements M and M′", "SiH(GeH₃)₂–GeH₃ with each etchant"], "structures_ang": {"the separate cluster": ["Ge -1.909 -0.690 0.993", "Si -0.333 0.466 -0.381", "Ge 1.278 1.575 0.994", "Ge 0.770 -1.084 -1.828", "H -2.629 0.277 1.957", "H -1.181 -1.755 1.840", "H -2.979 -1.405 0.141", "H -1.051 1.481 -1.202", "H 0.602 2.580 1.951", "H 2.040 0.540 1.848", "H 2.310 2.343 0.141", "H 1.814 -0.373 -2.716", "H 1.503 -2.151 -0.988", "H -0.236 -1.806 -2.750"], "the reactants' complex": ["Ge 2.873 -0.985 -0.612", "Si 1.288 0.635 0.146", "Ge 0.993 0.472 2.511", "Ge 2.024 2.838 -0.418", "F -3.058 0.103 -0.106", "N -1.918 -0.798 -2.273", "O -0.655 -2.936 -0.873", "O -2.198 2.392 0.811", "O -2.021 -1.860 1.237", "H 2.401 -2.420 -0.287", "H 4.237 -0.769 0.076", "H 3.082 -0.887 -2.138", "H -0.012 0.380 -0.522", "H 2.332 0.721 3.236", "H 0.483 -0.927 2.924", "H -0.025 1.517 3.018", "H 1.022 3.901 0.081", "H 2.178 3.000 -1.945", "H 3.392 3.126 0.234", "H -2.424 -0.368 -1.435", "H -1.287 -0.110 -2.696", "H -1.365 -1.611 -1.923", "H -2.591 -1.112 -2.978", "H -1.076 -2.595 -0.043", "H 0.299 -2.838 -0.731", "H -1.604 2.181 1.547", "H -2.511 1.509 0.475", "H -2.430 -1.072 0.778", "H -1.429 -1.489 1.909"], "held point 1": ["Ge 2.094 -2.811 2.013", "Si 0.826 -2.122 -0.101", "Ge -1.261 -2.448 1.027", "Ge 1.852 0.042 -0.036", "F -0.038 -1.715 -1.695", "N -0.070 3.400 -0.070", "O -1.727 1.333 0.830", "O -0.571 2.627 -2.731", "O -1.712 0.322 -1.736", "H 1.853 -2.014 3.342", "H 3.658 -2.770 1.893", "H 1.849 -4.290 2.476", "H 1.487 -3.248 -0.818", "H -2.535 -2.211 0.176", "H -1.354 -1.488 2.240", "H -1.373 -3.879 1.609", "H 3.397 -0.078 -0.078", "H 1.519 0.759 1.294", "H 1.456 1.010 -1.178", "H 0.919 3.293 0.180", "H -0.194 3.255 -1.101", "H -0.640 2.665 0.416", "H -0.390 4.336 0.199", "H -1.765 0.886 -0.050", "H -1.342 0.674 1.430", "H -1.024 1.788 -2.472", "H -1.238 3.137 -3.215", "H -2.564 0.014 -2.079", "H -1.111 -0.465 -1.764"], "intermediate 1": ["Ge 2.094 -2.811 2.013", "Si 0.826 -2.122 -0.101", "Ge -1.261 -2.448 1.027", "Ge 1.852 0.042 -0.036", "F -0.038 -1.715 -1.695", "N -0.070 3.400 -0.070", "O -1.727 1.333 0.830", "O -0.571 2.627 -2.731", "O -1.712 0.322 -1.736", "H 1.853 -2.014 3.342", "H 3.658 -2.770 1.893", "H 1.849 -4.290 2.476", "H 1.487 -3.248 -0.818", "H -2.535 -2.211 0.176", "H -1.354 -1.488 2.240", "H -1.373 -3.879 1.609", "H 3.397 -0.078 -0.078", "H 1.519 0.759 1.294", "H 1.456 1.010 -1.178", "H 0.919 3.293 0.180", "H -0.194 3.255 -1.101", "H -0.640 2.665 0.416", "H -0.390 4.336 0.199", "H -1.765 0.886 -0.050", "H -1.342 0.674 1.430", "H -1.024 1.788 -2.472", "H -1.238 3.137 -3.215", "H -2.564 0.014 -2.079", "H -1.111 -0.465 -1.764"], "held point 2": ["Ge -2.092 -0.383 0.428", "Si -0.711 -0.784 -1.490", "Ge 1.569 -0.046 -1.569", "Ge -1.969 2.913 -1.575", "F -0.592 -2.445 -1.596", "N 1.256 0.525 2.431", "O 0.616 2.559 0.610", "O 1.660 -3.519 -0.240", "O 0.703 -2.178 1.970", "H -2.319 -1.740 1.141", "H -1.471 0.586 1.442", "H -3.467 0.159 -0.009", "H -1.415 -0.415 -2.744", "H 2.271 -0.143 -0.205", "H 2.307 -0.982 -2.553", "H 1.681 1.394 -2.097", "H -2.883 2.226 -2.691", "H -1.670 4.233 -2.432", "H -3.196 3.547 -0.768", "H 2.265 0.605 2.597", "H 0.763 0.756 3.300", "H 0.976 1.209 1.687", "H 1.029 -0.462 2.159", "H -0.134 2.505 -0.042", "H 1.390 2.768 0.063", "H 0.921 -3.381 -0.860", "H 1.703 -4.479 -0.111", "H 1.058 -2.663 1.185", "H -0.248 -2.366 1.970"], "intermediate 2": ["Ge -1.742 -0.018 -1.713", "Si 0.286 1.013 -0.978", "Ge 0.573 3.319 -1.538", "Ge -1.859 1.904 1.715", "F 1.461 0.236 -1.926", "N -0.549 -1.435 2.136", "O 2.161 -2.150 -0.664", "O -0.412 -3.089 -0.167", "O 2.292 -1.361 2.011", "H -1.451 -1.178 -2.693", "H -2.560 -0.580 -0.534", "H -2.615 1.020 -2.448", "H 0.771 0.621 0.362", "H 1.607 3.493 -2.677", "H -0.765 3.923 -2.011", "H 1.064 4.127 -0.320", "H -1.137 1.965 0.244", "H -3.211 2.538 1.129", "H -1.243 3.326 2.134", "H 0.484 -1.311 2.230", "H -0.711 -1.990 1.267", "H -0.916 -1.942 2.947", "H -1.013 -0.504 2.077", "H 2.842 -2.713 -1.063", "H 2.086 -1.369 -1.247", "H 0.494 -2.810 -0.431", "H -0.959 -2.948 -0.954", "H 2.680 -0.473 2.052", "H 2.344 -1.616 1.061"], "saddle 1": ["Ge -0.519 -2.439 0.602", "Si -0.872 -0.082 0.824", "Ge -3.106 0.762 0.693", "Ge -0.876 2.908 -2.298", "F -0.824 -0.105 2.594", "N 2.035 -0.501 -1.622", "O -0.718 0.016 -1.195", "O 3.185 -0.617 0.932", "O 1.695 -0.992 3.227", "H 0.893 -2.763 0.060", "H -0.683 -3.203 1.937", "H -1.523 -3.048 -0.405", "H 0.267 0.860 0.762", "H -3.121 2.292 0.461", "H -3.872 0.127 -0.490", "H -3.922 0.488 1.978", "H 0.096 3.370 -3.455", "H -2.244 3.426 -2.893", "H -0.599 4.062 -1.257", "H 2.222 -1.386 -2.105", "H 2.464 0.264 -2.153", "H 2.446 -0.535 -0.655", "H 1.002 -0.347 -1.562", "H -0.790 1.144 -1.655", "H -1.355 -0.509 -1.708", "H 2.621 -0.743 1.735", "H 3.715 0.173 1.121", "H 0.771 -0.682 3.118", "H 1.615 -1.941 3.410"], "the products' complex": ["Ge -1.749 -1.526 -2.554", "Si -2.271 -0.887 -0.296", "Ge -2.627 1.436 0.199", "Ge 3.198 -1.572 0.467", "F -4.030 -0.984 -0.663", "N 0.535 0.620 2.288", "O 0.906 1.059 -1.383", "O -0.475 -0.715 0.122", "O 1.940 2.496 0.695", "H -1.519 -0.282 -3.454", "H -0.438 -2.351 -2.660", "H -2.846 -2.358 -3.269", "H -2.451 -1.947 0.737", "H -1.385 2.241 0.655", "H -3.192 2.184 -1.036", "H -3.694 1.629 1.310", "H 3.551 -0.108 0.159", "H 4.481 -2.423 0.456", "H 2.222 -2.105 -0.596", "H 1.111 1.369 1.840", "H 0.090 0.053 1.511", "H -0.188 1.041 2.878", "H 1.134 0.018 2.861", "H 2.542 -1.661 1.855", "H 0.245 1.548 -1.894", "H 0.016 -1.549 0.053", "H 0.383 0.392 -0.860", "H 1.612 2.035 -0.121", "H 2.897 2.346 0.698"]}, "run_times": ["search by a learned potential (OrbMol-v2) plus a model of solvation (29 atoms): 607 s on 32 vCPUs (AMD EPYC).", "convergence of saddles, with the descents to their ends, by B3LYP-D4 in C-PCM water, in PySCF, 11 runs (29 atoms): 255 to 2,900 s each on 16 vCPUs (AMD EPYC, Intel Xeon).", "relaxation of the lowest candidates by B3LYP-D4 in C-PCM water, in PySCF, 5 runs (29 atoms): 726 to 1,488 s each on 16 vCPUs (AMD EPYC, Intel Xeon).", "vibrations by B3LYP-D4 in C-PCM water, in PySCF, 7 runs (29 atoms): 804 to 1,214 s each on 32 vCPUs (AMD EPYC, Intel Xeon).", "def2-TZVPD single points in PySCF, in four functionals in SMD water, and in ωB97M-V also in C-PCM and a vacuum, 10 runs (29 atoms): 537 to 778 s each on 8 vCPUs (AMD EPYC).", "search by a learned potential (OrbMol-v2) plus a model of solvation, 6 runs (11 to 29 atoms): 18 to 1,047 s each on 16 vCPUs (AMD EPYC, Intel Xeon).", "relaxed scan of a bond by B3LYP-D4 in C-PCM water, in PySCF, 2 runs (29 atoms): 377 to 7,772 s each on 16 vCPUs (AMD EPYC).", "relaxation of the lowest candidates by B3LYP-D4 in C-PCM water, in PySCF, 9 runs (2 to 15 atoms): 12 to 224 s each on 4 vCPUs (AMD EPYC, Intel Xeon).", "vibrations by B3LYP-D4 in C-PCM water, in PySCF (14 atoms): 179 s on 16 vCPUs (AMD EPYC).", "vibrations by B3LYP-D4 in C-PCM water, in PySCF, 4 runs (2 to 15 atoms): 7 to 250 s each on 4 vCPUs (AMD EPYC).", "search by a learned potential (OrbMol-v2) plus a model of solvation, 2 runs (2 to 5 atoms): 11 to 15 s each on 4 vCPUs (AMD EPYC).", "def2-TZVPD single points in PySCF, in four functionals in SMD water, and in ωB97M-V also in C-PCM and a vacuum, 5 runs (2 to 15 atoms): 11 to 179 s each on 4 vCPUs (AMD EPYC)."]}